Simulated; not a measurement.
{"material": "amorphous Sn₄₁Zn₃₄Ga₂₅ oxide", "nominal_atomic_percent": {"Ga": 9.86, "O": 60.55, "Sn": 16.17, "Zn": 13.41}, "how_its_cells_were_made": "The learned potential PET-MAD-S 1.6 cooled 6 melts of about 100 atoms (starting temperature 3300 to 3800 K) at 73 to 220 K/ps, with its pressure corrected to DFT's, to 45% of their starting temperature, and then to 300 K in a few ps. VASP, in r²SCAN+rVV10 without spin, then relaxed each glass's atoms and volume at 0 K. Springs kept the hot anions from pairing. So fast a quench leaves more disorder than a real glass has, and the composition may really crystallise or unmix.", "cell": "Number 1 of 6. One cell's values scatter about the glass's.", "atoms_in_the_cell": {"Ga": 10, "O": 60, "Sn": 16, "Zn": 13}, "structure": {"method": "A learned potential's quench, last relaxed in r²SCAN+rVV10 by our DFT code.", "cubic_cell_side_angstrom": 10.674, "positions_angstrom": {"Ga": [[3.1, 10.19, 2.06], [1.85, 6.19, 1.27], [9.65, 9.42, 5.51], [9.32, 5.67, 1.62], [3.58, 2.62, 9.99], [6.39, 4.7, 0.6], [2.75, 9.01, 10.11], [9.69, 3.7, 7.74], [8.92, 5.87, 9.02], [3.88, 2.66, 2.28]], "O": [[2.7, 3.33, 0.95], [6.53, 4.69, 4.22], [1.95, 10.12, 0.65], [5.63, 8.66, 7.76], [8.62, 2.27, 3.59], [5.99, 7.01, 2.61], [9.19, 6.68, 0.04], [8.45, 2.29, 8.27], [0.33, 4.94, 1.64], [5.99, 3.17, 6.54], [4.34, 9.88, 9.77], [10.39, 1.91, 0.56], [8.18, 7.53, 8.58], [0.84, 2.73, 4.03], [3.04, 3.52, 6.46], [10.39, 8.23, 6.85], [2.89, 1.13, 2.89], [7.65, 4.76, 8.13], [8.08, 6.84, 5.65], [1.9, 5.5, 10.25], [1.39, 0.36, 8.51], [0.34, 8.37, 4.43], [10.39, 5.63, 7.82], [4.92, 9.77, 1.76], [0.38, 10.65, 5.83], [1.42, 8.32, 9.07], [9.8, 4.09, 9.71], [3.58, 6.7, 5.06], [8.18, 9.99, 6.46], [5.35, 3.96, 1.93], [5.54, 5.88, 6.79], [1.1, 7.67, 2.04], [3.67, 3.64, 3.96], [3.86, 1.6, 8.27], [5.46, 1.83, 3.6], [0.95, 5.8, 4.81], [2.95, 9.27, 3.71], [8.94, 7.01, 2.8], [9.54, 10.19, 9.19], [0.08, 0.04, 2.96], [8.55, 9.28, 3.91], [9.01, 4.26, 5.97], [1.87, 2.95, 9.24], [3.04, 6.06, 2.64], [2.72, 1.15, 5.69], [5.2, 0.46, 6.0], [5.77, 6.23, 10.55], [5.81, 8.39, 5.09], [6.34, 0.82, 8.95], [7.95, 4.46, 1.67], [3.5, 7.55, 0.34], [3.27, 6.44, 8.01], [9.58, 9.54, 0.98], [6.92, 3.24, 10.34], [4.67, 3.97, 9.19], [7.46, 1.28, 1.32], [4.51, 1.64, 0.63], [3.18, 9.23, 6.89], [0.23, 2.69, 6.82], [6.85, 9.09, 0.16]], "Sn": [[6.95, 3.05, 2.97], [5.39, 7.91, 0.95], [6.48, 2.93, 8.47], [4.47, 2.29, 5.35], [5.96, 0.32, 0.32], [8.71, 8.64, 10.12], [0.84, 3.64, 0.15], [1.97, 2.01, 7.45], [2.04, 7.32, 3.95], [10.16, 8.73, 2.67], [1.19, 9.43, 7.38], [4.77, 10.49, 7.88], [7.32, 7.67, 3.95], [4.42, 7.53, 6.63], [7.16, 4.99, 6.1], [1.37, 0.84, 4.23]], "Zn": [[1.34, 6.4, 8.56], [7.4, 8.34, 7.01], [8.51, 0.46, 7.86], [4.08, 4.73, 7.41], [4.69, 5.42, 3.53], [9.29, 1.06, 2.18], [0.33, 0.19, 10.38], [1.95, 4.18, 4.76], [8.69, 2.51, 10.46], [9.86, 3.02, 4.85], [10.2, 6.4, 5.96], [3.93, 5.89, 9.81], [4.59, 9.83, 4.67]]}}, "density": {"method": "The volume that VASP's r²SCAN+rVV10 gave after the learned potential's quench.", "known_error": "It was 4% from the measured density (root mean square) in 45 oxide glasses and dense films.", "g_per_cm3": 6.02}, "thermal_conductivity": {"method": "Calculated by the harmonic theory of Allen and Feldman, in r²SCAN+rVV10 without spin, by our plane-wave PAW DFT code. That relaxed the cell's atoms again at its volume, to 0.003 eV/Å, and found its force constants by perturbation theory, at 500 eV and Γ. They were interpolated to 4×4×4 wavevectors, with the long-ranged forces of the Born charges. A mode's diffusivity sums its couplings to the others by the heat flux, and we gave that sum's delta function a Gaussian's standard deviation of 1.1 meV, which is four spacings of the lower half of the modes. The modes have Bose–Einstein statistics, and the structure is frozen at every temperature. Anharmonicity, the long free paths of sound waves, any electrons' heat and a film's interfaces are left out.", "known_error": "It usually reads low, and it failed its check on films. For about 55 bulk oxide glasses at room temperature, it gave a median 0.8 of the measured value, and 0.65 to 1.1 for eight in ten. About a quarter of those were measured as diffusivities, which we multiplied by our own heat capacities. For 19 oxide and nitride films the median was 0.8 too, but that range was 0.5 to 1.6, and it predicted the changes between one laboratory's films no better than assuming none. In–Zn and In–Ga–Zn oxides read 0.45 to 0.75, and no oxide of Hf or Zr could be checked. Other temperatures are nearly unchecked, and the cold values can be much lower still, as Si₃N₄'s was at 100 K.", "at_300_k_w_per_m_k": 0.807, "along_x_y_and_z_at_300_k_w_per_m_k": [0.822, 0.806, 0.794], "by_temperature_w_per_m_k": {"100 K": 0.449, "150 K": 0.594, "200 K": 0.692, "250 K": 0.76, "300 K": 0.807, "400 K": 0.866, "500 K": 0.897, "600 K": 0.916}}, "dielectric_response": {"method": "Perturbation theory in r²SCAN+rVV10 by our DFT code, on a shifted 2×2×2 mesh, with the ions' part from the harmonic modes at Γ. One soft mode can dominate that part in a cell.", "known_error": "These weren't themselves checked against measurements. In 356 oxide cells both constants were a median 2% above those of a method in VASP, whose static constant erred by about 25% against measured oxides. That one was 1.6 to 1.8 times too high for five of nine films with much La or Zr, and only 0.4 to 0.6 of the four highest measured constants, those of Nb₂O₅, SrTa₂O₆, LaLuO₃ and a bismuth borate.", "electronic_dielectric_constant": 4.06, "static_dielectric_constant": 14.6, "mean_born_charges_e": {"Ga": 3.0, "O": -2.04, "Sn": 3.99, "Zn": 2.21}}, "notes_on_the_results": {"remarks": ["1 of the 6 melts showed Bragg peaks at first, and ended amorphous only when cooled again, faster."]}, "run_times": ["r²SCAN+rVV10 relaxation, perturbation theory with a field and Allen–Feldman sums in our DFT code (99 atoms): 769 s on 16 vCPUs (AMD EPYC)."]}